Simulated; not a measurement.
{"formula": "LaCrO4(OH)", "space_group": "P2_1/c", "property": "elastic stiffness", "method": {"name": "r²SCAN, from the stresses under strains of about 1% with the atoms relaxed, at 0 K", "program": "dft", "known_error": "In our tests of r²SCAN on semiconductors and insulators without moments, the bulk modulus was typically 6% from the measured one (167 crystals), and the shear modulus 4%, mostly too high (57)."}, "notes": ["The constants are the independent ones, in Voigt's notation, with x along a and y in the plane of a and b.", "The first three moduli are a polycrystal's, as Hill's means of Reuss's and Voigt's bounds, and they give the sound speeds and the Debye temperature. The hydrostatic bulk modulus is a single crystal's, in the limit of zero pressure. The minimum conductivity is Cahill's estimate of what vibrations alone would carry in the same solid fully disordered, at high temperature, and isn't the crystal's.", "An elastically stable crystal can still have unstable vibrations.", "The remaining notes are on the crystal's structure and ground state.", "In a chromate or an alkali metal's vanadate, the gap in r²SCAN can be too wide, as four were by 15 to 23% in our tests."], "caution": "Some of these results are doubtful; see the notes after them.", "structure": {"cell": {"a": 4.729, "b": 13.181, "c": 7.228, "beta": 111.58}, "sites": [["La", "4e", 0.1664, 0.058, 0.2999], ["Cr", "4e", 0.4092, 0.1478, 0.8823], ["O", "4e", 0.1834, 0.0692, 0.9482], ["O", "4e", 0.2302, 0.5812, 0.0515], ["O", "4e", 0.2505, 0.2417, 0.3198], ["O", "4e", 0.2752, 0.6615, 0.4319], ["O", "4e", 0.472, 0.0962, 0.6943], ["H", "4e", 0.2176, 0.6486, -0.0043]], "relaxed_in": "r²SCAN", "starting_structure": "a measured one from the Crystallography Open Database"}, "values": {"bulk_modulus_GPa": 73.7, "shear_modulus_GPa": 25.8, "young_modulus_GPa": 69.4, "poisson_ratio": 0.34, "elastically_stable": true, "elastic_constants_GPa": {"C11": 111, "C12": 47.4, "C13": 66.1, "C22": 117, "C23": 51.8, "C33": 106, "C44": 22.0, "C55": 45.4, "C66": 25.5, "C15": -5.5, "C25": 3.5, "C35": -4.0, "C46": 13.9}, "density_g_per_cm3": 4.31, "hydrostatic_bulk_modulus_GPa": 73.7, "bulk_modulus_bounds_GPa": [73.7, 73.8], "shear_modulus_bounds_GPa": [21.9, 29.8], "universal_anisotropy_index": 1.8, "bulk_over_shear_modulus": 2.85, "young_moduli_along_x_y_z_GPa": [67.2, 87.3, 60.5], "linear_compressibilities_along_x_y_z_per_TPa": [4.34, 4.84, 4.4], "longitudinal_sound_speed_km_per_s": 5.01, "transverse_sound_speed_km_per_s": 2.45, "mean_sound_speed_km_per_s": 2.75, "debye_temperature_K": 347, "minimum_lattice_thermal_conductivity_W_per_m_K": 0.99}, "ground_state": {"method": "r²SCAN", "program": "dft", "energy_above_hull_meV_per_atom": 0, "magnetic_order": "none"}, "notes_on_the_results": {"notes": ["The crystal is so anisotropic that its polycrystal's shear modulus, and what follows from that, is only a rough guide."]}, "run_times": {"this_property": ["r²SCAN relaxation in a fixed cell for the elastic constants, 9 runs (32 atoms, 48 k-points): from 24 s to 61 s (both of those: 6 steps) on 16 vCPUs, summing to 5.5 min."]}}